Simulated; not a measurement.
{"formula": "VAl5", "space_group": "P6_322", "property": "plasma frequency and Fermi velocity", "method": {"name": "r²SCAN", "program": "The DFT code and BoltzTraP2 26.3.1", "known_error": "In our tests on 28 metals, its plasma frequencies missed the measured ones by 13% in the median and were mostly too high, most of all in the magnets Fe and FeSn, at 1.7 and 2.6 times the measured."}, "notes": ["BoltzTraP2 interpolated the bands from 1792 irreducible k-points. The sums over the Fermi surface are at 300 K, without spin–orbit coupling, averaged over magnetic domains. The plasma frequency is Drude's, unscreened. All electrons are taken to have one mean free path λ, which isn't calculated. Correlations that make electrons heavier are left out.", "These are the figures of the magnetic order that is given, and can change much with that order.", "The remaining notes are on the crystal's structure and ground state.", "r²SCAN can give a metal moments that are too large, or that the real one lacks, and can choose the wrong order."], "caution": "The crystal's structure or ground state is in some doubt; see the notes after the results.", "structure": {"cell": {"a": 4.859, "c": 8.862}, "sites": [["V", "2c", "1/3", "2/3", 0.25], ["Al", "2b", 0, 0, 0.25], ["Al", "2d", "1/3", "2/3", 0.75], ["Al", "6g", 0.6616, 0, 0]], "relaxed_in": "r²SCAN", "starting_structure": "a calculated one from the Alexandria database"}, "values": {"plasma_frequency_eV": 2.49, "rms_fermi_velocity_1e5_m_per_s": 2.69, "resistivity_times_mean_free_path_1e-16_ohm_m2": 24.3, "lowest_plasma_frequency_eV": 2.21, "highest_plasma_frequency_eV": 2.61, "resistivity_times_mean_free_path_along_best_axis_1e-16_ohm_m2": 22.6, "resistivity_times_mean_free_path_along_worst_axis_1e-16_ohm_m2": 28.4}, "ground_state": {"method": "r²SCAN", "program": "dft", "energy_above_hull_meV_per_atom": 50, "magnetic_order": "antiferromagnetic"}, "notes_on_the_results": {"notes": ["The plasma frequency is 2.61 eV in the ab plane and 2.21 along c, with a root mean square of 2.49.", "The resistivity times λ is 22.6 × 10⁻¹⁶ Ω m² in the ab plane and 28.4 along c, with a harmonic mean of 24.3.", "The remaining notes are on the crystal's structure and ground state.", "In its magnetic order, a distortion strains the crystal by up to 0.7% and shifts atoms by up to 0.02 Å, which is averaged out in the structure that is given."]}, "run_times": {"this_property": ["r²SCAN single point with band energies, 12 runs (24 atoms, 300 k-points, spin-polarised): from 52 s (bands at 52 k-points) to 2.2 min (bands at 597 k-points) on 16 vCPUs (AMD EPYC), summing to 21 min.", "BoltzTraP2, band interpolation and Boltzmann transport, 5 runs (24 atoms, 20 bands): from 3 s (117 irreducible k-points) to 18 s (1,792 irreducible k-points) on 4 vCPUs (AMD EPYC), summing to 37 s.", "Together these used 5.6 vCPU-hours."]}}